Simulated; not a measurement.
{"formula": "VSi2", "space_group": "Fddd", "property": "optical response and colour of a metal", "method": {"name": "r²SCAN", "program": "dft", "known_error": "In our tests on 21 metals, its reflectance near 633 nm missed the measured one by 4 percentage points in the median, but by 19 to 28 in copper, TiN and AuAl₂, and in an earlier test by 38 in VN."}, "notes": ["The spectrum is that of independent particles, without local fields or spin–orbit coupling. The free electrons' damping isn't calculated, but taken as 0.1 eV. The transitions between bands are smeared by 0.1 eV, and their lifetimes, which would smooth peaks and dips, are left out.", "A reflectance is a flat surface's at normal incidence, and the colour is that of its mirror reflection in daylight. They and ε are means over polarisations. The film is free-standing and has that mean ε, and the sunlight is AM1.5G. The sphere is far smaller than the wavelength, and a value for a range is a mean over photon energy.", "The lowest plasmon is taken as the first energy at which ε₁ rises through zero with an ε₂ under 2, or under 5 if that zero is sharp. The strongest peak of energy loss can lie far higher. Over 8 eV ε₁ often grazes zero, so the plasmon can be many eV wide, and another zero could have counted. Its energy hasn't been tested against measurement."], "caution": "The crystal's structure or ground state is in some doubt; see the notes after the results.", "values": {"unscreened_plasma_energy_of_free_electrons_eV": 3.17, "least_unscreened_plasma_energy_over_polarisations_eV": 3.0, "polarisation_of_plasmon_and_onset": "none, as they are those of the mean ε", "lowest_plasmon_eV": 21.07, "interband_onset_eV": null, "reflectance_percent": {"450 nm": 43, "550 nm": 49, "633 nm": 52, "650 nm": 52}, "permittivity_at_633_nm": {"ε1": 14, "ε2": 24}, "interband_ε2": {"0.5 eV": 13, "0.75 eV": 7.6, "1 eV": 11, "1.25 eV": 18, "1.5 eV": 26, "2 eV": 24, "3 eV": 14, "5 eV": 25}, "colour_CIELAB": {"L*": 76, "a*": 0, "b*": 6, "C*": 6}, "sunlight_absorbed_by_an_opaque_piece_percent": 51, "daylight_through_a_10_nm_film_percent": 21, "width_of_hyperbolic_range_eV": 0.0, "absorption_of_a_small_sphere_in_water_um2_per_um3": {"400 to 700 nm": 8.9, "700 to 1350 nm": 2.7}, "mean_interband_ε2_from_800_to_2500_nm": 14}, "measured": ["Measured on VSi2 (P6222): plasma energy 2.75 eV (optical).", "Measured on VSi2 (P6222): plasma energy 2.7 eV (optical)."], "structure": {"origin_choice": 2, "cell": {"a": 4.507, "b": 7.959, "c": 8.366}, "sites": [["V", "8a", 0.125, 0.125, 0.125], ["Si", "16f", 0.125, 0.4647, 0.125]], "relaxed_in": "r²SCAN", "starting_structure": "a calculated one from the Alexandria database"}, "ground_state": {"method": "r²SCAN", "program": "dft", "energy_above_hull_meV_per_atom": 25, "magnetic_order": "none"}, "notes_on_the_results": {"notes": ["The free electrons' plasma energy is 3.17 eV (3.0 along a, 3.2 along b and 3.3 along c). The mean ε₁ first rises through zero at 0.61 eV, but with an ε₂ of 14 that is too damped to count as a plasmon. The lowest zero that is sharp, or has little loss, is the plasmon at 21.07 eV.", "Up to 8 eV, the mean ε₂ of the transitions between bands has local peaks of 26 at 1.6 eV and 26 at 5.2 eV. It is already over 1 at 0.3 eV, the lowest energy that is looked at, so no onset is given. A clear window, in which it stays under 1 just above the plasmon, is looked for only where the plasmon lies under 5 eV.", "At 633 nm, depending on the polarisation, it reflects 56% along a, 51% along b and 48% along c, a contrast of 8 points.", "The absorption of a small sphere of it in water has no strong, clear peak between 0.5 and 5 eV, but rises to 19 μm² per μm³ by 5 eV. The sphere's plasmon needs ε₁ near −3.5 and a small ε₂.", "From 5.28 eV to 5.67 eV, ε₁ is negative for one polarisation and positive for another, and that is the widest of several such stretches. But to count as hyperbolic it has to be larger in size than ε₂ in both, and no such range is 0.05 eV wide. Within that stretch it comes nearest at 5.39 eV, where ε is −2.2 + 25i along a, −0.46 + 27i along b and 1.7 + 21i along c.", "The remaining notes are on the crystal's structure and ground state.", "The crystal lies 25 meV per atom above another structure of this formula, a measured one (COD 1532198) in space group P6_222."]}, "run_times": {"this_property": ["r²SCAN single point with independent-particle optics (6 atoms, 864 k-points, 35 empty bands): 7.5 min on 4 vCPUs (AMD EPYC)."]}}